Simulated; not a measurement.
{"formula": "Ba3SrRu2O9", "space_group": "C2/c", "property": "magnetic ground state among collinear orders", "method": {"name": "r²SCAN", "program": "dft", "known_error": "On insulators without a U in our tests, it told rightly whether a magnet has a net moment or is an antiferromagnet in 124 of 135, missed measured ordered moments by 0.4 μB on average, and gave an order to 9 of 22 that really have none. Its competing phases and elements may have used one too. Put on one zero, their energies agreed within 0.13 meV per atom in nine of ten, but about one magnetic run in fifty ended in another state."}, "notes": ["The moments are spins alone, and a site's is that within a sphere whose radius is about 0.4 of its atom's shortest bond. That holds only a third to three quarters of a 4d or 5d ion's spin.", "A label such as O2 counts that element's sites, in the structure's order."], "caution": "Some of these results are doubtful; see the notes after them.", "structure": {"cell": {"a": 5.999, "b": 10.322, "c": 15.073, "beta": 92.1}, "sites": [["Ba", "4e", 0, 0.0071, 0.25], ["Ba", "8f", 0.01, 0.3346, 0.6025], ["Sr", "4a", 0, 0, 0], ["Ru", "8f", 0.0224, 0.3333, 0.1608], ["O", "4e", 0, 0.485, 0.25], ["O", "8f", 0.0492, 0.1759, 0.0995], ["O", "8f", 0.1785, 0.4057, 0.4241], ["O", "8f", 0.222, 0.2613, 0.2638], ["O", "8f", 0.2249, 0.0935, 0.8908]], "relaxed_in": "r²SCAN", "starting_structure": "a calculated one from the Materials Project"}, "values": {"magnetic_order": "antiferromagnetic", "kind_of_order_is_decided_in_this_method": true, "net_moment_μB_per_formula_unit": 0.0, "site_moments_μB": {"Ru": [1.43, -1.43], "O2": [0.17, -0.17], "O3": [0.19, -0.19], "O5": [0.18, -0.18]}, "list_of_orders": [{"order": "spins opposed in all of the Ru–Ru pairs at 2.71 Å, half at 5.90 Å, all at 5.94 Å and half at 5.97 Å", "energy_meV_per_magnetic_atom": -65}, {"order": "the ground state's order (spins opposed in all of the Ru–Ru pairs at 2.71 Å, all at 5.90 Å, all at 5.94 Å and none at 5.97 Å)", "energy_meV_per_magnetic_atom": -65}, {"order": "spins opposed in all of the Ru–Ru pairs at 2.71 Å, all at 5.90 Å, none at 5.94 Å and all at 5.97 Å", "energy_meV_per_magnetic_atom": -65}, {"order": "spins opposed in all of the Ru–Ru pairs at 2.71 Å, none at 5.90 Å, none at 5.94 Å and none at 5.97 Å", "energy_meV_per_magnetic_atom": -49}, {"order": "parallel spins", "energy_meV_per_magnetic_atom": 0}]}, "ground_state": {"method": "r²SCAN", "program": "dft", "energy_above_hull_meV_per_atom": 0}, "notes_on_the_results": {"notes": ["By their coarse meshes of k-points, the list's energies can be several meV off.", "Spins are opposed in all of the Ru–Ru pairs at 2.71 Å. The spins form alternating (001) layers, 2.7 to 4.8 Å apart.", "No state is clearly lower than this one, of those found from 17 collinear starts. The list's distances and energies, per Ru, are from rougher runs with fewer k-points, on one structure close to the final one. With the two compared states relaxed and with the full k-points, this state lies 54 meV per Ru below parallel spins. The list leaves out further states, from −17.3 up.", "Without a U, the gap in r²SCAN of a compound with moments on an open d shell can be several times too narrow.", "The ground state leaves out spin–orbit coupling, which is strong on Ru, and can change or remove the moments, and with them the order and any gap."]}}